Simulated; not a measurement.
{"material": "amorphous SiO₂/largely crystalline HfO₂ with an oxide layer of 50% Sm and 50% Te", "family": "dipole layers between amorphous silica and largely crystalline hafnia", "design": {"dopant": "Sm", "codopant": "Te", "share": 50}, "added_cations_1e14_per_cm2": {"Sm": 3.63, "Te": 3.63}, "method": "Learned potentials made this structure. NEP89 quenched the two films, and PET-MAD relaxed them, and then, with every mass set to 25 u, melted the middle of the stack at 5000 K, held it at 3200 K for 4.5 ps, cooled it to 1400 K in 9 ps and then to 100 K, and relaxed it. r²SCAN in our DFT code at 500 eV (PAW, Γ point, dipole correction) then relaxed it for up to 12 steps, towards 0.12 eV/Å. Atoms tagged 0 stayed where the potentials put them, and those tagged 2 moved as one body. The undoped stacks' and crystalline oxides' values were calculated beforehand in our DFT code, with the same PAW files. A threshold shift is the vacuum step of a blank, which is the same stack with a layer of HfO₂, less this stack's. The learned potential is poor for open 4f shells, so it melted Y in place of Sm, and only the DFT relaxation tells the two apart. There Sm is trivalent, with its 4f electrons held in the core, so their levels are left out of the gap.", "check_against_measurements": "This method missed its check: for six elements, differences between mean shifts were 0.32 V off, where 0.25 was allowed and predicting no change gives 0.44. That supports a large change's direction, and not its size. The other quantities are unchecked. No measured shift was compared for Sm. No measured shift was compared for Te.", "limits": "There is no silicon channel, gate metal or fixed charge, and the layer was put at the interface by hand. The potentials have no explicit long-range electrostatics. PET-MAD's energies favour large dipoles more than r²SCAN's do, so it probably exaggerates differences between layers. The slab's free faces can set its gap. The melt's height is fixed by an assumed volume for each oxide, which the added thickness mostly repeats.", "note": "This is one small glass. Its step scatters from glass to glass by 0.6 to 1.2 V, depending on the layer, so only the mean of many is a prediction. A state's shares are as our DFT code divides it among the atoms, and another division would give other shares.", "caution": "Some of these results are doubtful; see the notes after them.", "zero_of_the_shifts": "The blank only adds HfO₂ to HfO₂, which should shift nothing, yet its vacuum step lies 0.26 ± 0.05 V from that of the stack with no layer, for an unknown cause. So the zero of these shifts is unsure by about that much, and those from the blank were mostly more negative than the measured ones.", "threshold_shift_of_all_cells_V": {"mean": -0.492, "standard_error": 0.078, "cells": 128, "mean_from_the_stack_with_no_layer": -0.228}, "r2SCAN": {"vacuum_step_hafnia_less_silica_eV": -0.937, "slab_gap_eV": 3.521, "highest_filled_state_shares": {"O": 0.96, "Si": 0.0, "Hf": 0.04, "Sm": 0.0, "Te": 0.0}, "lowest_empty_state_shares": {"O": 0.44, "Si": 0.0, "Hf": 0.08, "Sm": 0.01, "Te": 0.47}, "threshold_shift_V": -0.703, "largest_force_left_eV_per_angstrom": 0.102, "dopants": {"Sm": {"effective_coordination_number": 5.76, "oxygen_bond_angstrom": 2.348, "share_of_its_oxygens_on_Si": 0.55, "share_of_its_oxygens_on_Hf": 0.5}, "Te": {"effective_coordination_number": 2.91, "oxygen_bond_angstrom": 1.887, "share_of_its_oxygens_on_Si": 0.08, "share_of_its_oxygens_on_Hf": 0.67}}, "Si_O_Si_bridges": 41, "oxygens_on_one_Si": 14, "O_O_bonds": 0}, "HSE06_on_that_structure": {"vacuum_step_hafnia_less_silica_eV": -1.022, "slab_gap_eV": 4.614}, "structure_from_the_learned_potentials": {"cell_angstrom": [10.5, 10.5, 30.0], "elements": "O O Si O Si O Si O O O O Si O Si O O Si O O O O O O Si O O O O Si O O O Si Si Si O O Si O O Si O Si O O Si Si O O Si O Si Si O Si Si O O O O O O O O O O O Si O O Si Si O O Hf Hf O O O Hf Hf O O O O Hf Hf O Hf O Hf Hf O O O O O O O Hf Hf O O O O O O O O O Hf Hf O O O Hf Hf O O Hf O Hf O O O O Hf O Hf Hf O Hf Hf O O O O O Hf O Hf O O O Sm O O O Sm O O Te O Te O Te Te Sm O O O Sm O O O O", "tags": "0000110011101101010100000011000010000101101100111010111101000110010010101112212211121221222121112122111121111221121212222122211122211222121212211111111111111111111111", "positions_angstrom": [[2.664, 7.051, 7.639], [5.564, 3.476, 8.111], [6.219, 0.589, 7.141], [2.446, 10.055, 9.051], [4.069, 4.342, 12.03], [6.328, 0.293, 10.461], [6.163, 3.412, 6.61], [1.375, 8.033, 5.606], [0.415, 0.356, 10.202], [6.431, 6.507, 10.068], [8.606, 9.691, 9.944], [8.824, 4.387, 7.428], [4.758, 5.87, 12.022], [5.531, 4.109, 14.735], [7.292, 1.156, 8.253], [8.985, 8.703, 12.388], [5.41, 6.345, 6.117], [3.915, 7.186, 9.953], [6.736, 7.254, 5.807], [8.032, 0.292, 15.446], [0.376, 8.959, 7.858], [8.032, 5.595, 8.108], [9.531, 3.603, 8.668], [0.558, 3.048, 8.69], [3.46, 4.846, 8.689], [6.916, 9.828, 6.406], [4.874, 3.556, 13.278], [8.717, 1.69, 10.519], [0.179, 8.973, 6.26], [4.008, 6.889, 5.423], [3.392, 2.081, 8.711], [5.607, 4.732, 5.793], [8.217, 5.437, 15.147], [7.649, 8.38, 6.598], [3.836, 6.4, 8.566], [9.908, 4.815, 6.288], [5.872, 1.86, 6.144], [10.31, 1.658, 10.896], [5.21, 6.528, 7.715], [0.461, 8.469, 10.417], [0.15, 7.931, 17.847], [7.77, 8.082, 8.209], [5.187, 7.02, 10.949], [8.88, 7.044, 10.281], [9.162, 8.438, 5.961], [3.307, 0.58, 8.088], [7.755, 6.78, 9.165], [5.862, 2.616, 15.352], [0.154, 1.712, 12.495], [0.934, 4.253, 6.182], [2.534, 4.367, 12.48], [4.21, 3.451, 8.974], [7.759, 0.575, 9.761], [4.121, 0.366, 11.951], [0.912, 9.578, 9.304], [5.521, 10.138, 11.699], [0.987, 2.714, 5.561], [4.445, 3.578, 10.62], [1.383, 4.032, 7.712], [1.86, 5.415, 5.549], [4.829, 0.07, 7.837], [0.748, 2.876, 10.278], [9.647, 4.832, 14.69], [2.594, 0.757, 6.633], [7.766, 3.491, 6.629], [0.958, 6.751, 17.078], [0.278, 0.039, 5.753], [2.464, 6.873, 6.019], [5.453, 8.473, 11.609], [0.528, 1.597, 7.942], [9.349, 8.504, 10.843], [1.073, 1.298, 6.412], [5.354, 3.601, 20.871], [8.043, 7.069, 15.405], [8.719, 5.741, 20.428], [2.546, 8.729, 24.157], [1.076, 8.732, 22.763], [9.181, 7.294, 18.32], [9.047, 8.74, 22.556], [2.548, 1.727, 24.156], [1.184, 5.051, 20.156], [5.998, 2.62, 18.096], [7.782, 9.379, 19.863], [1.4, 10.48, 24.577], [0.391, 3.323, 21.022], [2.547, 5.225, 24.154], [10.464, 3.478, 23.041], [1.016, 1.8, 18.889], [7.801, 5.23, 24.141], [3.845, 6.978, 24.526], [5.21, 6.979, 23.051], [9.869, 0.478, 16.184], [3.844, 10.478, 24.532], [7.563, 1.704, 20.242], [5.306, 0.023, 20.942], [5.255, 7.117, 20.917], [9.047, 1.729, 22.559], [10.254, 9.247, 17.002], [1.079, 5.228, 22.758], [5.208, 10.479, 23.053], [4.327, 5.336, 20.31], [5.631, 8.098, 14.523], [0.958, 8.469, 19.139], [2.558, 6.56, 20.503], [3.793, 8.733, 22.571], [3.792, 8.927, 19.277], [5.699, 0.093, 18.383], [2.789, 3.901, 20.583], [8.514, 0.908, 17.852], [6.322, 8.73, 22.757], [5.211, 3.478, 23.05], [4.32, 9.417, 17.311], [4.234, 5.495, 18.377], [6.325, 1.727, 22.764], [1.606, 0.001, 21.018], [10.466, 6.98, 23.039], [5.81, 8.861, 19.955], [9.098, 6.982, 24.509], [6.654, 10.477, 24.575], [7.8, 8.731, 24.142], [9.05, 5.231, 22.556], [6.57, 1.247, 16.832], [1.4, 3.479, 24.577], [9.096, 10.482, 24.519], [3.796, 1.726, 22.57], [5.958, 8.119, 17.881], [5.565, 1.859, 19.855], [5.148, 0.122, 15.909], [7.802, 1.728, 24.146], [10.462, 10.482, 23.044], [3.845, 3.475, 24.526], [7.435, 6.773, 17.588], [1.956, 1.984, 20.778], [6.325, 5.23, 22.756], [6.655, 3.483, 24.572], [1.403, 6.977, 24.572], [7.087, 6.01, 19.377], [9.095, 3.481, 24.512], [2.274, 8.644, 20.548], [3.796, 5.225, 22.57], [2.916, 5.667, 16.883], [1.078, 1.73, 22.762], [6.656, 6.981, 24.57], [2.372, 1.635, 13.989], [1.088, 3.598, 13.888], [1.813, 4.552, 15.634], [6.347, 10.443, 13.08], [6.927, 4.863, 14.343], [7.673, 9.004, 14.088], [0.284, 10.289, 14.502], [10.379, 6.69, 20.922], [8.803, 0.461, 19.714], [9.743, 4.706, 19.216], [1.518, 0.153, 13.158], [1.724, 4.599, 18.255], [3.842, 7.792, 14.32], [2.453, 1.918, 17.685], [4.641, 1.152, 13.969], [3.513, 1.679, 19.332], [4.521, 5.056, 15.562], [8.085, 4.98, 16.747], [10.403, 4.434, 16.972], [3.164, 9.591, 14.222], [0.219, 2.298, 16.209], [2.624, 0.096, 17.233], [3.513, 7.71, 16.255]]}, "structure_after_r2SCAN": {"cell_angstrom": [10.5, 10.5, 30.0], "elements": "O O Si O Si O Si O O O O Si O Si O O Si O O O O O O Si O O O O Si O O O Si Si Si O O Si O O Si O Si O O Si Si O O Si O Si Si O Si Si O O O O O O O O O O O Si O O Si Si O O Hf Hf O O O Hf Hf O O O O Hf Hf O Hf O Hf Hf O O O O O O O Hf Hf O O O O O O O O O Hf Hf O O O Hf Hf O O Hf O Hf O O O O Hf O Hf Hf O Hf Hf O O O O O Hf O Hf O O O Sm O O O Sm O O Te O Te O Te Te Sm O O O Sm O O O O", "tags": "0000110011101101010100000011000010000101101100111010111101000110010010101112212211121221222121112122111121111221121212222122211122211222121212211111111111111111111111", "positions_angstrom": [[2.664, 7.051, 7.639], [5.564, 3.476, 8.111], [6.219, 0.589, 7.141], [2.446, 10.055, 9.051], [4.313, 4.288, 12.036], [6.353, 0.29, 10.405], [6.163, 3.412, 6.61], [1.375, 8.033, 5.606], [0.424, 0.322, 10.167], [6.465, 6.488, 10.036], [8.637, 9.67, 9.927], [8.824, 4.387, 7.428], [4.914, 5.847, 12.022], [5.899, 3.991, 14.696], [7.292, 1.156, 8.253], [9.102, 8.663, 12.354], [5.41, 6.345, 6.117], [3.925, 7.142, 9.972], [6.736, 7.254, 5.807], [8.499, 0.361, 15.313], [0.376, 8.959, 7.858], [8.032, 5.595, 8.108], [9.531, 3.603, 8.668], [0.558, 3.048, 8.69], [3.46, 4.846, 8.689], [6.916, 9.828, 6.406], [5.205, 3.511, 13.238], [8.754, 1.661, 10.54], [0.179, 8.973, 6.26], [4.008, 6.889, 5.423], [3.392, 2.081, 8.711], [5.607, 4.732, 5.793], [8.57, 5.35, 15.19], [7.649, 8.38, 6.598], [3.836, 6.4, 8.566], [9.908, 4.815, 6.288], [5.872, 1.86, 6.144], [10.354, 1.614, 10.892], [5.21, 6.528, 7.715], [0.514, 8.433, 10.386], [0.736, 7.858, 17.699], [7.77, 8.082, 8.209], [5.236, 7.001, 10.924], [8.93, 7.023, 10.246], [9.162, 8.438, 5.961], [3.307, 0.58, 8.088], [7.782, 6.78, 9.156], [6.131, 2.502, 15.38], [0.311, 1.568, 12.461], [0.934, 4.253, 6.182], [2.795, 4.302, 12.496], [4.21, 3.451, 8.974], [7.794, 0.564, 9.745], [4.194, 0.358, 11.932], [0.93, 9.553, 9.287], [5.579, 10.115, 11.643], [0.987, 2.714, 5.561], [4.58, 3.562, 10.589], [1.383, 4.032, 7.712], [1.86, 5.415, 5.549], [4.829, 0.07, 7.837], [0.759, 2.854, 10.275], [10.024, 4.852, 14.72], [2.594, 0.757, 6.633], [7.766, 3.491, 6.629], [1.499, 6.692, 16.884], [0.278, 0.039, 5.753], [2.464, 6.873, 6.019], [5.48, 8.474, 11.512], [0.528, 1.597, 7.942], [9.403, 8.48, 10.806], [1.073, 1.298, 6.412], [6.119, 3.564, 20.822], [8.323, 6.968, 15.454], [9.42, 5.921, 20.435], [3.343, 8.715, 24.119], [1.873, 8.718, 22.726], [9.816, 7.167, 18.289], [9.844, 8.726, 22.518], [3.345, 1.713, 24.118], [1.886, 5.042, 20.213], [6.763, 2.559, 18.07], [8.404, 9.158, 19.727], [2.198, 10.466, 24.54], [1.153, 3.254, 20.982], [3.344, 5.211, 24.116], [11.261, 3.464, 23.003], [1.789, 1.83, 18.766], [8.598, 5.216, 24.103], [4.642, 6.963, 24.489], [6.007, 6.965, 23.013], [10.346, 0.402, 16.0], [4.641, 10.464, 24.494], [8.345, 1.462, 20.197], [6.057, 0.011, 20.915], [5.966, 7.076, 20.893], [9.844, 1.715, 22.521], [10.78, 9.19, 16.924], [1.876, 5.213, 22.72], [6.005, 10.465, 23.016], [5.055, 5.287, 20.252], [5.84, 7.813, 14.218], [1.632, 8.383, 18.942], [3.29, 6.543, 20.495], [4.59, 8.719, 22.533], [4.383, 8.939, 19.294], [6.296, 0.049, 18.312], [3.521, 3.871, 20.52], [9.061, 0.712, 17.743], [7.12, 8.716, 22.72], [6.008, 3.464, 23.013], [4.942, 9.292, 17.288], [4.816, 5.428, 18.324], [7.122, 1.713, 22.726], [2.12, -0.034, 20.933], [11.263, 6.965, 23.002], [6.385, 8.82, 19.958], [9.895, 6.968, 24.471], [7.452, 10.463, 24.538], [8.597, 8.716, 24.105], [9.848, 5.217, 22.518], [7.129, 1.143, 16.756], [2.197, 3.465, 24.54], [9.893, 10.468, 24.481], [4.594, 1.712, 22.532], [6.497, 8.025, 17.899], [6.379, 1.827, 19.838], [5.882, -0.224, 15.795], [8.599, 1.714, 24.109], [11.259, 10.468, 23.006], [4.642, 3.46, 24.489], [7.985, 6.698, 17.631], [2.666, 1.934, 20.746], [7.122, 5.216, 22.719], [7.452, 3.468, 24.534], [2.2, 6.962, 24.534], [7.724, 5.923, 19.416], [9.892, 3.467, 24.474], [2.802, 8.559, 20.462], [4.594, 5.211, 22.533], [3.422, 5.59, 16.854], [1.876, 1.716, 22.724], [7.454, 6.967, 24.533], [2.549, 1.493, 13.907], [1.295, 3.536, 13.908], [2.286, 4.372, 15.706], [6.469, 10.387, 12.983], [7.341, 4.678, 14.364], [7.817, 8.966, 14.117], [0.615, 10.067, 14.335], [11.184, 6.791, 20.898], [9.481, 0.191, 19.539], [10.366, 4.699, 19.399], [1.761, 0.079, 12.966], [2.278, 4.666, 18.3], [4.038, 7.649, 14.307], [3.326, 1.97, 17.721], [4.825, 1.012, 14.075], [4.278, 1.619, 19.352], [4.933, 4.984, 15.508], [8.499, 4.894, 16.79], [10.864, 4.317, 17.054], [3.456, 9.444, 14.166], [0.501, 2.25, 16.002], [3.426, 0.219, 17.059], [4.03, 7.652, 16.267]]}, "notes_on_the_results": {"known_limit": "Where our DFT code holds a lanthanide's 4f shell in the core, it uses pslibrary's PAW files with an added f projector. That projector was set by agreement with VASP, so a repeat in VASP isn't wholly independent. "}, "run_times": ["melt and quench of 2 cells with the learned potential PET-MAD, 64 runs (166 atoms): 2,149 to 7,914 s each on 4 vCPUs (AMD EPYC, Intel Xeon).", "r²SCAN relaxation in our DFT code, 128 runs (166 atoms): 129 to 959 s each on 16 vCPUs (AMD EPYC, Intel Xeon).", "HSE06 single point in our DFT code, 4 runs (166 atoms): 522 to 1,186 s each on 16 vCPUs (AMD EPYC, Intel Xeon)."]}